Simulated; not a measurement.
{"formula": "Ta6FeIn", "space_group": "Pm-3", "property": "magnetic ground state among collinear orders", "method": {"name": "r²SCAN", "program": "dft", "known_error": "On metals of V to Ni other than oxides and halides in our tests, it told rightly whether a magnet has a net moment or is an antiferromagnet in 82 of 96, made strong magnets' net moments 14% too large on average, and gave moments to 13 of 22 that have no magnetic order. Its competing phases and elements may have used any of our builds. Put on one zero, their energies agreed within 0.13 meV per atom in nine of ten, but about one magnetic run in fifty ended in another state."}, "notes": ["The moments are spins alone, and a site's is that within a sphere whose radius is about 0.4 of its atom's shortest bond.", "The values with spin–orbit coupling rest on a further run, with no atom moved and the spins started along c. All the others leave it out.", "r²SCAN puts the magnetic metals Cr, Fe and Co too low in energy beside many of their compounds, so one that has been made can seem unstable, most of all where that element is among its competing phases.", "Plain r²SCAN's moments in the antiferromagnetic metals that we tested were about right where the measured ones are large, but 1 to 2 μB too high where those are about 2 μB or less. Plain r²SCAN also gives moments, small or large, to many metals that have no magnetic order."], "caution": "Some of these results are doubtful; see the notes after them.", "structure": {"cell": {"a": 5.199}, "sites": [["Ta", "6f", 0.2434, 0, 0.5], ["Fe", "1a", 0, 0, 0], ["In", "1b", 0.5, 0.5, 0.5]], "relaxed_in": "r²SCAN", "starting_structure": "a guess, made by putting other elements into a structure that a learned potential had relaxed, and scaling its cell"}, "values": {"magnetic_order": "antiferromagnetic", "kind_of_order_is_decided_in_this_method": true, "net_moment_μB_per_formula_unit": 0.0, "site_moments_μB": {"Fe": [2.53, -2.53]}, "with_spin_orbit": {"sizes_of_spin_moments_μB": {"Fe": 2.52}}, "without_it_on_the_same_k_points": {"sizes_of_spin_moments_μB": {"Fe": 2.51}}, "list_of_orders": [{"order": "the ground state's order (spins opposed in all of the Fe–Fe pairs at 5.20 Å)", "energy_meV_per_magnetic_atom": -80}, {"order": "spins opposed in 2/3 of the Fe–Fe pairs at 5.20 Å", "energy_meV_per_magnetic_atom": -73}, {"order": "spins opposed in 1/3 of the Fe–Fe pairs at 5.20 Å", "energy_meV_per_magnetic_atom": -23}, {"order": "parallel spins on Fe", "energy_meV_per_magnetic_atom": 0}]}, "ground_state": {"method": "r²SCAN", "program": "dft", "energy_above_hull_meV_per_atom": 96}, "notes_on_the_results": {"notes": ["By their coarse meshes of k-points, the list's energies can be several meV off.", "Spins are opposed in all of the Fe–Fe pairs at 5.20 Å and in none at 7.35 Å. The spins form alternating (111) layers, 3.0 Å apart.", "This is the lowest state found from eight collinear starts. The list's distances and energies, per Fe, are from rougher runs with fewer k-points, on the structure relaxed from parallel spins. With the two compared states relaxed and with the full k-points, this state lies 92 meV per Fe below the state whose large Fe spins are parallel. The list leaves out the state without moments, which lies at +254."]}}